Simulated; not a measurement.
{"formula": "Na3Li3Cr2F12", "space_group": "Ia-3d", "property": "lattice thermal conductivity", "of": {"temperature_K": 600}, "method": {"name": "the phonons' Boltzmann equation with three-phonon, four-phonon and isotope scattering but none by spins, and wave-like tunnelling between branches, on forces from r²SCAN+U", "program": "The DFT code, phono3py 4.13 and FourPhonon 1.3, with our own scripts for the force constants", "known_error": "In our tests near 300 K, some in PBEsol, crystals that were too anharmonic for this method or had imaginary modes came out at 0.3 to 4 times the measured value."}, "notes": ["The forces are those of the ferromagnetic state that was calculated, at 0 K. Heat that the spins carry is left out, and so is their scattering of phonons. That scattering would lower the lattice's part, above all where the spins are disordered. In our test at 300 K, MnF₂, MnO and MnTe, and NiO and Fe₂O₃ with a U, came out at 0.7 to 1.4 times their measured conductivities, but Cr₂O₃ at 3.4 times.", "Wavevectors q are in the reciprocal axes of the conventional cell.", "The remaining notes are on the crystal's structure and ground state.", "In our tests on five chlorides and bromides, the gap in r²SCAN with a U was up to 1.5 eV too narrow. We have tested no fluoride, whose gap may be several eV too narrow.", "r²SCAN+U can choose the wrong magnetic order, or give one to a crystal that really has none."], "caution": "Some of these results are doubtful; see the notes after them.", "values": {"conductivity_W_per_m_K": null}, "structure": {"cell": {"a": 12.245}, "sites": [["Na", "24c", 0.125, 0, 0.25], ["Li", "24d", 0.375, 0, 0.25], ["Cr", "16a", 0, 0, 0], ["F", "96h", 0.03, 0.0496, 0.6453]], "relaxed_in": "r²SCAN+U (U = 1 eV on Cr)", "starting_structure": "a calculated one from the Materials Project"}, "ground_state": {"method": "r²SCAN+U", "program": "dft", "energy_above_hull_meV_per_atom": 0, "magnetic_order": "ferromagnetic", "kind_of_order_is_decided_in_this_method": false}, "notes_on_the_results": {"notes": ["The conductivity isn't settled, since at 600 K the calculated widths of its phonons are on average 12.6% of their frequencies, and we trust this perturbation theory only up to 8%. Without four-phonon scattering, whose calculated rates are unsure once they are so high, the mean width would be 6.1%. The fitted force constants give no imaginary phonon.", "The solution itself came to 1.42 W/(m K), as a mean over directions. That and the figures below may be far off, and count as no values. In our tests, crystals that were too anharmonic mostly came out at 0.4 to 0.9 times their measured conductivities, but CuI at 4 times. The force constants were fitted to the forces in 18 randomly displaced supercells, with Born charges found by perturbation theory with PBEsol+U, on the crystal as relaxed in that, with a U of 2.8 eV on Cr.", "The heat capacity is 3.41 MJ/(m³ K). In displacements as large as classical thermal motion's, the cubic forces are 29% of the harmonic ones. The strongest bonds set that figure, which says little of a loosely held atom. Over all the modes, most of which carry little heat, the phonons' widths are on average 12.6% of their frequencies, and would be 6.1% without four-phonon scattering. Four-phonon collisions make 21% of the scattering of those that carry the heat.", "Half of the heat is carried by phonons below 47 cm⁻¹, and nine tenths below 449, in a spectrum that reaches 648 and whose widest gap runs from 358 to 398. Half is carried by free paths of over 5.4 nm, in modes that hold 0.49% of the heat capacity. Half is carried by phonons that are faster than 2.8 km/s, and half by those that live longer than 1.9 ps. These medians follow whichever modes still carry the heat, so more scattering can raise them.", "By frequency, in steps of 50 cm⁻¹ from zero, the shares of the heat are 53, 22, 3, 1, 1, 2, 2, 0, 6 and 5%, with 5% above 500. By branch, counted from the lowest at each wavevector, the first 6 carry 28, 17, 18, 1, 0 and 1%, and the other 234 together 34%.", "These are the 8 modes with the largest shares of the heat on this mesh of 125 wavevectors, each with its number of equivalent wavevectors, its frequency, speed and lifetime, and their joint share: branch 1 at q = (1/5, 1/5, 0), ×12, 22 cm⁻¹, 2.8 km/s, 12 ps, 14.7%; branch 3 at q = (1/5, 1/5, 0), ×12, 40 cm⁻¹, 5.0 km/s, 2.7 ps, 10.1%; branch 2 at q = (1/5, 1/5, 0), ×12, 23 cm⁻¹, 2.9 km/s, 4.2 ps, 5.4%; branch 2 at q = (2/5, 1/5, 1/5), ×24, 39 cm⁻¹, 2.8 km/s, 2.4 ps, 4.3%; branch 3 at q = (2/5, 1/5, 1/5), ×24, 66 cm⁻¹, 4.1 km/s, 1.1 ps, 4.1%; branch 1 at q = (2/5, 1/5, 1/5), ×24, 38 cm⁻¹, 2.7 km/s, 2.1 ps, 3.5%; branch 1 at q = (3/5, 1/5, 0), ×24, 48 cm⁻¹, 2.6 km/s, 2.6 ps, 3.5%; branch 2 at q = (2/5, 0, 0), ×6, 31 cm⁻¹, 2.8 km/s, 6.5 ps, 3.1%. The modes nearest Γ also stand for the longer waves that the mesh misses, so their shares, and those of the lowest frequencies, depend on the mesh. The four-phonon rates are sampled at random, so the lifetime and share of a mode that is scattered mostly that way can be far off.", "It would be 12% higher without four-phonon scattering, 2% higher with one isotope of each element, and the same by relaxation times. Tunnelling between modes gives 64% of it, or 0.90 W/(m K), which is left out of the shares of the heat above. Our own correction for the longest sound waves, which phono3py's mesh samples poorly, gives 6% of the conductivity. In grains of 100 nm, whose walls scatter every phonon, it is 1.37 W/(m K), or 96% as much. That includes 0.90 W/(m K) of tunnelling, which was calculated again with the walls' scattering added to the modes' widths. Of the heat in those grains, tunnelling aside, half is carried below 54 cm⁻¹ and nine tenths below 451, and the lowest three branches carry 60%. Tunnelling isn't calculated again for the mean values without four-phonon scattering and with one isotope of each element, but is held at 0.90 W/(m K).", "By the fitted force constants, the lowest optical mode at Γ is 69 cm⁻¹, with 63% of its kinetic energy on F and 28% on Cr; and the lowest mode of the waves that double the cell, at N, is 52 cm⁻¹, moving the atoms mostly across the wavevector, with 54% of its kinetic energy on F, 26% on Cr and 17% on Na. A mode can be low because its atoms are heavy, so these shares needn't show which atom is held most loosely.", "At 600 K its phonons are strongly damped. Heat then also shifts their frequencies, which is left out, and can change the value by a third or more.", "A separate calculation of its harmonic spectrum, by frozen waves, found no imaginary mode at its own wavevectors.", "The remaining notes are on the crystal's structure and ground state.", "The magnetic order is undecided, since the lowest states are too close to rank with confidence.", "The gap depends on the order: in r²SCAN+U and on the same k-points, another state, with opposed spins and no net moment, has a gap that is 0.12 eV wider."]}, "run_times": {"this_property": ["Drawing of randomly displaced supercells: 6 s on 4 vCPUs (Intel Xeon).", "r²SCAN+U single point, 22 runs (spin-polarised): from 48 s (240 atoms, 2 k-points) to 3.6 min (400 atoms, 2 k-points) on 16 vCPUs, summing to 44 min.", "PBEsol+U single point, 2 runs (80 atoms, spin-polarised): 13 s (3×3×3 k-mesh) and 24 s (4×4×4 k-mesh) on 16 vCPUs (AMD EPYC).", "PBEsol+U relaxation (80 atoms, 3×3×3 k-mesh, spin-polarised, 5 steps): 25 s on 16 vCPUs (AMD EPYC).", "PBEsol+U single point with band energies, 3 runs (80 atoms, 4×4×4 k-mesh, spin-polarised): from 28 s (bands at 2 k-points) to 37 s (bands at 8 k-points) on 16 vCPUs (AMD EPYC), summing to 98 s.", "PBEsol+U DFPT permittivity and Born charges with their ground state (80 atoms, 3×3×3 k-mesh, further k-points of its own for the field's response, spin-polarised): 89 s on 16 vCPUs (AMD EPYC).", "phono3py and FourPhonon, phonon Boltzmann transport with three-phonon scattering and randomly sampled four-phonon processes, after a fit of force constants to given forces (80 atoms, 125 three-phonon q-points): 14 min on 16 vCPUs (AMD EPYC).", "Together these used 17 vCPU-hours."]}}